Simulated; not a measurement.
{"material": "amorphous SiO₂/largely crystalline HfO₂ with an oxide layer of 50% Mg and 50% Sc", "family": "dipole layers between amorphous silica and largely crystalline hafnia", "design": {"dopant": "Sc", "codopant": "Mg", "share": 50}, "added_cations_1e14_per_cm2": {"Mg": 3.63, "Sc": 3.63}, "method": "Learned potentials made this structure. NEP89 quenched the two films, and PET-MAD relaxed them, and then, with every mass set to 25 u, melted the middle of the stack at 5000 K, held it at 3200 K for 4.5 ps, cooled it to 1400 K in 9 ps and then to 100 K, and relaxed it. r²SCAN at 500 eV (PAW, Γ point, dipole correction) then relaxed it for up to 12 steps, towards 0.12 eV/Å. Atoms tagged 0 stayed where the potentials put them, and those tagged 2 moved as one body. The undoped stacks' and crystalline oxides' values were calculated beforehand in the DFT code, with the same PAW files. A threshold shift is the vacuum step of a blank, which is the same stack with a layer of HfO₂, less this stack's.", "check_against_measurements": "This method missed its check: for six elements, differences between mean shifts were 0.32 V off, where 0.25 was allowed and predicting no change gives 0.44. That supports a large change's direction, and not its size. The other quantities are unchecked. Measured with Sc alone, in other stacks: −0.05 V for a whole film of its oxide, with fixed charge taken out (Adachi et al., ECS Transactions 11(4), 157, 2007).", "limits": "There is no silicon channel, gate metal or fixed charge, and the layer was put at the interface by hand. The potentials have no explicit long-range electrostatics. PET-MAD's energies favour large dipoles more than r²SCAN's do, so it probably exaggerates differences between layers. The slab's free faces can set its gap. The melt's height is fixed by an assumed volume for each oxide, which the added thickness mostly repeats.", "note": "This is one small glass. Its step scatters from glass to glass by 0.6 to 1.2 V, depending on the layer, so only the mean of many is a prediction. A state's shares are as the DFT code divides it among the atoms, and another division would give other shares.", "zero_of_the_shifts": "The blank only adds HfO₂ to HfO₂, which should shift nothing, yet its vacuum step lies 0.26 ± 0.05 V from that of the stack with no layer, for an unknown cause. So the zero of these shifts is unsure by about that much, and those from the blank were mostly more negative than the measured ones.", "threshold_shift_of_all_cells_V": {"mean": -0.277, "standard_error": 0.072, "cells": 128, "mean_from_the_stack_with_no_layer": -0.012}, "r2SCAN": {"vacuum_step_hafnia_less_silica_eV": -1.761, "slab_gap_eV": 4.182, "highest_filled_state_shares": {"Si": 0.04, "O": 0.94, "Hf": 0.0, "Mg": 0.02, "Sc": 0.0}, "lowest_empty_state_shares": {"Si": 0.0, "O": 0.4, "Hf": 0.6, "Mg": 0.0, "Sc": 0.0}, "threshold_shift_V": 1.14, "largest_force_left_eV_per_angstrom": 0.09, "dopants": {"Mg": {"effective_coordination_number": 3.99, "oxygen_bond_angstrom": 1.979, "share_of_its_oxygens_on_Si": 0.86, "share_of_its_oxygens_on_Hf": 0.21}, "Sc": {"effective_coordination_number": 4.71, "oxygen_bond_angstrom": 2.047, "share_of_its_oxygens_on_Si": 0.55, "share_of_its_oxygens_on_Hf": 0.6}}, "Si_O_Si_bridges": 38, "oxygens_on_one_Si": 20, "O_O_bonds": 0}, "structure_from_the_learned_potentials": {"cell_angstrom": [10.5, 10.5, 29.0], "elements": "Si O O Si Si O O O O Si O O O Si O Si O Si O O O O Si O Si Si Si Si O O Si O O O Si Si Si Si O O O O Si O O O Si O O O O O O O O Si O O O O O O O O O Si O Si O Si O Si O O O Hf O O Hf O Hf Hf Hf O O Hf Hf O Hf O O O Hf O Hf O O O O O Hf Hf O O Hf O Hf O O O O O O Hf Hf O O Hf O O O O O Hf O Hf O O O Hf O Hf O O O Hf Hf O O Hf O O O O Mg O Sc Mg Sc O O Mg O Mg Sc O O Sc O O O O", "tags": "011110101110101011011100011100110011010010000101001111111101111000100001212211212121211222211211112122212211112111122122121122222212211212112121111111111111111111", "positions_angstrom": [[6.169, 8.598, 8.715], [0.807, 10.151, 11.569], [9.747, 3.087, 10.067], [9.735, 10.032, 11.181], [7.922, 6.086, 12.262], [3.147, 6.063, 6.956], [2.407, 5.07, 11.372], [7.966, 6.501, 6.212], [5.431, 8.05, 9.98], [5.314, 1.359, 15.256], [9.205, 3.054, 17.543], [3.481, 0.656, 8.376], [4.31, 6.605, 11.735], [1.668, 5.991, 7.646], [5.324, 0.133, 14.204], [1.436, 3.488, 6.347], [3.365, 7.718, 15.224], [8.999, 7.823, 14.57], [7.749, 8.847, 8.906], [1.272, 2.519, 14.651], [5.067, 1.309, 10.379], [1.419, 7.511, 11.646], [9.06, 3.06, 6.692], [9.16, 4.525, 7.337], [2.323, 1.757, 8.563], [9.853, 4.116, 11.305], [3.942, 5.062, 11.934], [1.468, 6.209, 10.684], [2.502, 4.258, 5.334], [5.231, 5.897, 5.556], [8.613, 7.701, 9.703], [8.407, 4.591, 11.838], [0.892, 1.212, 9.085], [1.892, 6.64, 9.126], [4.586, 8.109, 11.299], [10.347, 3.197, 14.227], [6.396, 6.218, 6.7], [1.938, 9.038, 11.923], [6.425, 4.864, 7.637], [9.197, 1.808, 7.726], [8.967, 6.915, 13.208], [5.918, 7.503, 7.556], [6.14, 3.351, 7.06], [2.119, 2.193, 7.011], [5.834, 2.175, 8.13], [2.961, 2.787, 9.632], [3.899, 4.96, 5.983], [3.307, 9.063, 11.027], [10.445, 3.09, 5.752], [4.702, 3.563, 6.311], [3.87, 2.079, 15.369], [3.304, 2.017, 12.201], [0.033, 5.47, 10.714], [0.066, 3.478, 12.62], [7.754, 6.904, 10.846], [4.007, 2.486, 10.878], [4.761, 3.951, 11.071], [9.154, 0.569, 10.086], [7.493, 2.953, 6.178], [4.06, 4.6, 13.499], [5.444, 8.704, 12.529], [9.689, 8.548, 10.535], [3.938, 9.277, 18.198], [9.209, 6.753, 8.544], [0.376, 6.528, 6.725], [5.028, 0.92, 8.794], [8.797, 10.3, 12.491], [9.854, 1.72, 9.208], [5.696, 10.062, 8.294], [9.309, 6.097, 7.095], [1.32, 4.409, 7.707], [3.536, 6.383, 16.091], [7.338, 10.131, 21.848], [7.371, 4.523, 16.072], [2.084, 2.396, 23.614], [5.589, 3.767, 22.139], [3.291, 6.79, 17.667], [7.762, 8.914, 14.508], [3.84, 6.351, 23.242], [2.045, 8.832, 19.986], [2.088, 3.766, 22.141], [5.97, 4.879, 17.788], [9.088, 9.017, 22.141], [7.918, 0.621, 18.96], [5.591, 5.206, 23.665], [7.244, 2.364, 19.594], [0.507, 7.387, 19.531], [7.337, 7.605, 21.657], [0.34, 6.352, 23.242], [0.335, 7.604, 21.657], [9.088, 7.647, 23.615], [5.655, 8.757, 20.034], [2.038, 10.055, 18.256], [5.59, 10.456, 23.664], [2.157, 4.994, 18.12], [0.432, 8.666, 17.936], [0.154, 5.792, 18.264], [9.022, 3.37, 20.058], [2.085, 7.646, 23.617], [5.429, 1.183, 19.603], [2.087, 9.016, 22.143], [7.34, 6.352, 23.241], [3.833, 7.604, 21.658], [5.684, 3.722, 20.052], [0.338, 1.103, 23.239], [0.338, 10.13, 21.851], [0.182, 2.618, 19.181], [5.458, 6.38, 19.152], [6.046, 0.784, 16.598], [8.886, 0.35, 16.384], [0.334, 2.354, 21.655], [2.223, 6.284, 19.789], [6.363, 2.526, 14.766], [9.202, 5.197, 16.794], [7.235, 7.436, 19.482], [9.088, 10.455, 23.665], [3.832, 2.354, 21.656], [7.888, 2.189, 16.308], [0.34, 4.881, 21.852], [2.089, 10.455, 23.665], [2.008, 3.491, 19.942], [5.586, 2.397, 23.61], [8.974, 6.966, 15.932], [3.874, 7.628, 19.475], [2.091, 5.204, 23.666], [3.839, 1.103, 23.24], [9.085, 2.397, 23.611], [3.838, 4.88, 21.851], [5.586, 7.647, 23.613], [9.088, 3.768, 22.139], [0.234, 0.662, 18.826], [7.339, 1.104, 23.238], [3.838, 10.13, 21.851], [2.908, 1.36, 18.324], [10.307, 8.792, 14.605], [5.588, 9.018, 22.14], [3.963, 2.591, 19.536], [7.334, 2.356, 21.654], [6.573, 2.965, 17.799], [9.144, 9.826, 18.053], [9.089, 5.206, 23.665], [9.135, 8.373, 19.887], [7.339, 4.883, 21.849], [2.402, 5.236, 16.048], [1.634, 8.822, 15.131], [4.007, 4.065, 18.127], [2.142, 1.924, 16.373], [4.205, 9.033, 14.047], [5.956, 4.63, 14.484], [7.352, 8.75, 17.981], [1.822, 10.423, 16.299], [2.956, 2.959, 13.758], [6.614, 5.828, 13.153], [9.474, 0.077, 14.468], [6.888, 9.878, 13.106], [10.039, 4.495, 15.12], [1.199, 3.278, 17.542], [5.816, 10.171, 18.381], [2.408, 9.321, 13.426], [7.781, 5.78, 18.391], [5.057, 5.707, 16.05], [9.165, 2.096, 14.536]]}, "structure_after_r2SCAN": {"cell_angstrom": [10.5, 10.5, 29.0], "elements": "Si O O Si Si O O O O Si O O O Si O Si O Si O O O O Si O Si Si Si Si O O Si O O O Si Si Si Si O O O O Si O O O Si O O O O O O O O Si O O O O O O O O O Si O Si O Si O Si O O O Hf O O Hf O Hf Hf Hf O O Hf Hf O Hf O O O Hf O Hf O O O O O Hf Hf O O Hf O Hf O O O O O O Hf Hf O O Hf O O O O O Hf O Hf O O O Hf O Hf O O O Hf Hf O O Hf O O O O Mg O Sc Mg Sc O O Mg O Mg Sc O O Sc O O O O", "tags": "011110101110101011011100011100110011010010000101001111111101111000100001212211212121211222211211112122212211112111122122121122222212211212112121111111111111111111", "positions_angstrom": [[6.169, 8.598, 8.715], [0.819, 10.157, 11.546], [9.737, 3.092, 10.054], [9.746, 10.027, 11.17], [7.925, 6.098, 12.251], [3.147, 6.063, 6.956], [2.414, 5.077, 11.373], [7.966, 6.501, 6.212], [5.444, 8.031, 9.978], [5.298, 1.374, 15.225], [9.177, 3.068, 17.522], [3.481, 0.656, 8.376], [4.314, 6.61, 11.751], [1.668, 5.991, 7.646], [5.328, 0.144, 14.182], [1.436, 3.488, 6.347], [3.355, 7.731, 15.21], [8.982, 7.837, 14.547], [7.749, 8.847, 8.906], [1.233, 2.534, 14.648], [5.064, 1.321, 10.376], [1.424, 7.517, 11.639], [9.06, 3.06, 6.692], [9.16, 4.525, 7.337], [2.323, 1.757, 8.563], [9.842, 4.123, 11.287], [3.945, 5.064, 11.927], [1.471, 6.212, 10.682], [2.502, 4.258, 5.334], [5.231, 5.897, 5.556], [8.616, 7.704, 9.695], [8.398, 4.603, 11.825], [0.892, 1.212, 9.085], [1.892, 6.64, 9.126], [4.59, 8.103, 11.286], [10.31, 3.211, 14.213], [6.396, 6.218, 6.7], [1.951, 9.043, 11.893], [6.425, 4.864, 7.637], [9.197, 1.808, 7.726], [8.981, 6.913, 13.199], [5.918, 7.503, 7.556], [6.14, 3.351, 7.06], [2.119, 2.193, 7.011], [5.834, 2.175, 8.13], [2.972, 2.804, 9.609], [3.899, 4.96, 5.983], [3.316, 9.061, 10.991], [10.445, 3.09, 5.752], [4.702, 3.563, 6.311], [3.842, 2.063, 15.349], [3.29, 2.048, 12.184], [0.036, 5.473, 10.717], [0.041, 3.473, 12.608], [7.756, 6.922, 10.846], [4.006, 2.503, 10.865], [4.77, 3.963, 11.058], [9.16, 0.568, 10.085], [7.493, 2.953, 6.178], [4.059, 4.599, 13.493], [5.451, 8.716, 12.507], [9.698, 8.549, 10.518], [3.884, 9.284, 18.197], [9.209, 6.753, 8.544], [0.376, 6.528, 6.725], [5.028, 0.92, 8.794], [8.81, 10.294, 12.484], [9.854, 1.72, 9.208], [5.696, 10.062, 8.294], [9.309, 6.097, 7.095], [1.32, 4.409, 7.707], [3.51, 6.397, 16.076], [7.28, 10.104, 21.843], [7.33, 4.542, 16.066], [2.026, 2.369, 23.608], [5.53, 3.74, 22.133], [3.239, 6.813, 17.646], [7.731, 8.908, 14.473], [3.782, 6.324, 23.236], [1.984, 8.835, 19.979], [2.03, 3.739, 22.135], [5.929, 4.894, 17.777], [9.029, 8.99, 22.136], [7.86, 0.636, 18.918], [5.533, 5.179, 23.659], [7.183, 2.36, 19.595], [0.451, 7.386, 19.517], [7.278, 7.578, 21.651], [0.282, 6.326, 23.236], [0.277, 7.578, 21.651], [9.03, 7.62, 23.609], [5.604, 8.761, 20.027], [1.98, 10.054, 18.237], [5.532, 10.429, 23.658], [2.108, 5.006, 18.088], [0.373, 8.663, 17.929], [0.1, 5.786, 18.257], [8.969, 3.361, 20.052], [2.027, 7.619, 23.611], [5.37, 1.19, 19.573], [2.029, 8.99, 22.137], [7.282, 6.325, 23.235], [3.775, 7.578, 21.652], [5.626, 3.716, 20.051], [0.28, 1.076, 23.233], [0.28, 10.103, 21.845], [0.124, 2.626, 19.144], [5.403, 6.393, 19.135], [6.011, 0.814, 16.584], [8.851, 0.346, 16.37], [0.276, 2.327, 21.649], [2.172, 6.294, 19.761], [6.34, 2.543, 14.75], [9.151, 5.218, 16.771], [7.178, 7.446, 19.468], [9.03, 10.428, 23.659], [3.773, 2.327, 21.65], [7.859, 2.189, 16.302], [0.282, 4.854, 21.846], [2.031, 10.428, 23.66], [1.948, 3.489, 19.934], [5.527, 2.37, 23.604], [8.952, 6.995, 15.922], [3.82, 7.631, 19.454], [2.033, 5.177, 23.66], [3.78, 1.076, 23.234], [9.027, 2.37, 23.605], [3.78, 4.854, 21.846], [5.528, 7.62, 23.607], [9.03, 3.741, 22.133], [0.174, 0.673, 18.796], [7.281, 1.077, 23.232], [3.779, 10.103, 21.846], [2.839, 1.358, 18.33], [10.286, 8.808, 14.585], [5.529, 8.991, 22.135], [3.9, 2.597, 19.523], [7.276, 2.33, 21.648], [6.559, 2.991, 17.8], [9.087, 9.826, 18.038], [9.031, 5.179, 23.659], [9.077, 8.381, 19.888], [7.281, 4.856, 21.843], [2.374, 5.25, 16.026], [1.621, 8.828, 15.089], [3.963, 4.07, 18.121], [2.114, 1.924, 16.36], [4.212, 9.035, 14.028], [5.944, 4.647, 14.469], [7.298, 8.75, 17.966], [1.792, 10.417, 16.284], [2.92, 2.974, 13.744], [6.617, 5.857, 13.153], [9.467, 0.095, 14.458], [6.89, 9.901, 13.07], [9.987, 4.511, 15.097], [1.17, 3.285, 17.518], [5.762, 10.173, 18.354], [2.419, 9.327, 13.397], [7.731, 5.806, 18.376], [5.026, 5.721, 16.051], [9.127, 2.113, 14.53]]}, "run_times": ["melt and quench of 2 cells with the learned potential PET-MAD, 64 runs (162 atoms): 2,001 to 4,975 s each on 4 vCPUs (AMD EPYC, Intel Xeon).", "r²SCAN relaxation, 128 runs (162 atoms): 108 to 693 s each on 16 vCPUs (AMD EPYC, Intel Xeon).", "HSE06 single point, 4 runs (162 atoms): 415 to 692 s each on 16 vCPUs (AMD EPYC)."]}